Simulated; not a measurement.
{"subject": "A step of wet etching: the Ga–As bond of Ga(OH)₂(H₂O)–AsH₂, attacked in water by water, with 4 further water molecules", "context": "The cluster is a free molecule that stands for one site of GaAs, with no lattice to hold it. A metal starts with at most four neighbours here, fewer than it has in many solids, and so may react far more easily than its film. Its levels include its uptake of water, which is taken to be fast, so they aren't like for like with a nonmetal's. It can take up only the case's own few waters, which it shares with any second metal, so it may still have too few. The etchant is met in rinses and every aqueous bath. Clusters and etchants are crossed systematically, so this needn't be a workable etch, and one step's rate isn't a film's etch rate.", "cluster_smiles": "[OH][Ga:1]([OH])(<-[OH2])[AsH2:2]", "etchant_smiles": "[OH2:3]", "numbered_atoms": "1 is the centre, 2 leaves it, and 3 or an atom like it attacks. Protons on N, O, S and halogens are free to move, so the names are of the starting forms.", "total_charge": 0, "method": {"search": "A learned potential (OrbMol-v2), with a correction for the solvent that we fitted to DFT, searched at random for the complexes, intermediates and saddles, with protons passing directly or by way of the other molecules. It kept only paths on which the named etchant breaks the named bond, though a water may bind the centre too, and which leave the cluster's other bonds whole. So an attack by another of the molecules, on another bond or on a capping group may be faster. Most of that search ran on a quicker network that we taught to copy the potential, which then refined the lowest. A second search tried more of the waters on each metal, and other ways of sharing them and their protons, at the minima and saddles of the likelier paths, and a third did so again at those that then seemed to decide the barrier. DFT converged those that seemed clearly lower, and ωB97M-V chose among them. B3LYP-D4 binds each of a metal's ligands about 10 kJ/mol more weakly than ωB97M-V. That, and its liking for H₃O⁺, were then allowed for in choosing those forms, the paths and the side wells. All structures are closed shells, so no path by way of radicals, or of the solid's own electrons and holes, was searched.", "structures_and_vibrations": "B3LYP-D4 in PySCF, in a C-PCM continuum of water with SMD's radii (but at least 2 Å for metals), then converged the lowest candidates, followed each saddle downhill to both its ends by relaxations in short steps, and gave the vibrations, by differences of its forces. Its basis is def2-SVP on H to F, and def2-TZVP on heavier atoms without the main groups' f functions, with diffuse functions on N, chalcogens and halogens. Every structure, vibration and energy here is from DFT or beyond. ", "energies": "Final energies are single points by PySCF, in the def2-TZVPD basis with density fitting, in SMD's continuum of water at 25 °C, with SMD18's radii for Br and I and at least 2 Å for each metal. Elements past Kr have def2's scalar-relativistic core potentials, and there is no other relativity, no spin–orbit coupling and no counterpoise correction. The second continuum is C-PCM, with 1.2 times the van der Waals radii (1.32 Å for H, and at least 2.4 Å for metals) and no surface tensions. The values in a vacuum are on the same structures. There most ions with two or more negative charges don't bind their last electrons, which only the basis holds in. CCSD(T) is a composite estimate of its basis limit in a vacuum, with ωB97M-V's solvation energy added: Hartree–Fock in quadruple zeta, MP2's correlation extrapolated from triple and quadruple zeta (both by PySCF), and Psi4's DLPNO-CCSD(T) less its local MP2 in triple zeta, with its normal cut-offs, but for a tight one on pairs and looser ones on triples. The bases are jun-cc-pV(n+d)Z for H, B to F and Al to Cl, cc-pwCVnZ for the d block, and aug-cc-pwCVnZ less its highest diffuse shell for the heavier p block, with core potentials from Cu on. The d block's outer cores and the heavier p block's d shells are correlated, and other cores are frozen. On 14 small reactions of ours, the local approximation was 0.014 eV (0.6% of their mean size) from canonical CCSD(T) on average, and at most 0.04 eV (3%), and bound every complex a little too weakly.", "charges_and_bond_orders": "Charges, Wiberg's bond orders (both in intrinsic atomic orbitals) and frontier levels are ωB97M-V's in SMD. Atoms are numbered by their lines in that point's own structure, and angles are in degrees.", "free_energies": "A free energy adds to each method's energy the zero-point and thermal terms of a rigid rotor and harmonic oscillator, with Grimme's free-rotor entropy for soft modes, at 1 mol/L. Each state is the lowest arrangement that was found for it, with no symmetry number or entropy of conformers, so values are for one bond. Changes of conformer and of hydrogen bonds, the moves of protons away from an intermediate's centre or within the reactants' and products' complexes, and a metal's uptake of water are all taken to be fast.", "barriers_and_rates": "The barrier is the largest rise in free energy along the path, from the separate reactants, their complex, or any intermediate that is reached before that rise's top. B3LYP-D4, with estimated thermal terms, judges which minima off the path are so reached. But where such a minimum seemed deep enough to raise the barrier, and its way in lay within about 30 kJ/mol of that top, ωB97M-V at 25 °C settles it for all methods. Every method's barrier is along the path that is lowest by ωB97M-V, which needn't be its own lowest. Rates are Eyring's, with no tunnelling or recrossing. The continuum is that of pure water at 25 °C at every temperature, which is a rough stand-in for a hot or concentrated bath, and its own entropy is counted in the energy. Bringing molecules together costs a gas's entropy here, so a barrier from the separate reactants probably grows too fast with temperature, by roughly 15 kJ/mol in 100 K, and these rates give no reliable activation energy."}, "known_errors": "These calculations missed their check against measurements, in every method. On 31 measured rates of molecules in water, ωB97M-V's barriers are 13 kJ/mol (17%) off on average, which is over a hundredfold in rate. It orders 49 of 53 clearly different pairs of molecules' rates rightly, but its differences are about as far off as the measured ones are large. Against 19 etch rates of Si, Ge and their compounds, each taken as one site's barrier, it's 27 kJ/mol (30%) off, and orders only 16 of 21 clear pairs rightly, so it doesn't predict selectivities. Its 22 activation energies are 30 kJ/mol (51%) too low on average. No molecule tested an oxidation, fluoride's attack on Si, or any bond of Si or Ge but Si–O, and nothing tested HfO₂, ZrO₂, a low-k film or any III–V compound but AlN. For metals, ωB97M-V's barriers are 15 kJ/mol (29%) too low on average for eight exchanges on dissolved Al and Ga. Against nine etch rates of metals' oxides they are 44 (54%) too low, and order only 8 of 14 clear pairs rightly. In our own tests, three new searches in place of the one, with an earlier and less thorough way of following them up, moved 102 barriers by 4 kJ/mol (6%) on average, 13 of them by over 10, and by at most 26. Converging and vibrating the structures again in a triple-zeta basis on every atom moved 21 smaller cases' barriers by 1.2 kJ/mol (1.4%) on average, and by at most 4. The forces leave out the grid's response. Adding it, on a finer grid, moved 34 structures' free energies by 0.3 kJ/mol on average (0.4% of a typical barrier), and by at most 3.", "separate_reactants": {"about": "The zero of every level is the cluster alone at 1 mol/L, and the etchant together with its waters at 11.1 mol/L, which is pure water's 55.3 shared among such clusters, each in the continuum. Its metal has taken up no more water there, so the other levels include any that it then binds.", "cluster": {"centre": "Ga2", "centre's_charge": 1.08, "centre's_neighbours": [{"atoms": "Ga2–As5", "group": "AsH₂, which leaves", "length_ang": 2.428, "bond_order": 0.95, "charge": -0.14}, {"atoms": "Ga2–O1", "group": "OH", "length_ang": 1.856, "bond_order": 0.68, "charge": -0.94, "hydrogen_bonds_accepted": 0, "angle_from_the_leaving_atom": 122}, {"atoms": "Ga2–O3", "group": "OH₂", "length_ang": 2.097, "bond_order": 0.33, "charge": -0.68, "hydrogen_bonds_accepted": 0, "angle_from_the_leaving_atom": 106}, {"atoms": "Ga2–O4", "group": "OH", "length_ang": 1.854, "bond_order": 0.68, "charge": -0.94, "hydrogen_bonds_accepted": 0, "angle_from_the_leaving_atom": 123}], "highest_filled_eV": -8.891, "lowest_empty_eV": 0.555}, "etchant_with_its_waters": {"molecules": "5 H₂O", "highest_filled_eV": -11.423, "imaginary_modes_counted_as_real_per_cm": ["6i"]}}, "mechanism": "hydrolysis, in which the metal's uptake of water isn't counted as a step of its own", "lowest_path_found": [{"point": "the reactants' complex", "molecules": "AsGaH₆O₃ + 5 H₂O", "free_energy_at_25_C_kJ_per_mol": {"ωB97M-V": -4.8, "PBE0-D3(BJ)": -14.9, "r²SCAN-D4": -18.3, "LC-ωPBE-D3(BJ)": -7.0, "ωB97M-V in C-PCM": -15.1}, "energy_without_thermal_terms_by_ωB97M-V_kJ_per_mol": -72.3, "centre": "Ga2", "centre's_charge": 1.07, "centre's_neighbours": [{"atoms": "Ga2–As5", "group": "AsH₂, which leaves", "length_ang": 2.428, "bond_order": 0.96, "charge": -0.14}, {"atoms": "Ga2–O1", "group": "OH", "length_ang": 1.891, "bond_order": 0.58, "charge": -0.85, "hydrogen_bonds_accepted": 2, "angle_from_the_leaving_atom": 116}, {"atoms": "Ga2–O3", "group": "OH", "length_ang": 1.871, "bond_order": 0.64, "charge": -0.88, "hydrogen_bonds_accepted": 1, "angle_from_the_leaving_atom": 123}, {"atoms": "Ga2–O6", "group": "OH₂", "length_ang": 1.975, "bond_order": 0.44, "charge": -0.73, "hydrogen_bonds_accepted": 0, "angle_from_the_leaving_atom": 108}]}, {"point": "saddle 1", "what": "Between the two ends of its descents, H20 moves from O7 to As5.", "unstable_mode_per_cm": "1011i", "that_mode_mostly_changes": ["O7–H20", "As5–H20"], "free_energy_at_25_C_kJ_per_mol": {"ωB97M-V": 76.4, "PBE0-D3(BJ)": 56.9, "r²SCAN-D4": 51.0, "LC-ωPBE-D3(BJ)": 59.6, "ωB97M-V in C-PCM": 80.6}, "energy_without_thermal_terms_by_ωB97M-V_kJ_per_mol": 18.8, "centre": "Ga2", "centre's_charge": 1.14, "centre's_neighbours": [{"atoms": "Ga2–As5", "group": "AsH₃, which leaves", "length_ang": 2.449, "bond_order": 0.77, "charge": 0.11}, {"atoms": "Ga2–O1", "group": "OH", "length_ang": 1.89, "bond_order": 0.58, "charge": -0.86, "hydrogen_bonds_accepted": 2, "angle_from_the_leaving_atom": 103}, {"atoms": "Ga2–O3", "group": "OH", "length_ang": 1.873, "bond_order": 0.62, "charge": -0.89, "hydrogen_bonds_accepted": 1, "angle_from_the_leaving_atom": 115}, {"atoms": "Ga2–O6", "group": "OH", "length_ang": 1.86, "bond_order": 0.69, "charge": -0.94, "hydrogen_bonds_accepted": 0, "angle_from_the_leaving_atom": 115}], "other_changing_bonds": [{"atoms": "As5–H20", "length_ang": 1.693, "bond_order": 0.63}, {"atoms": "O7–H20", "length_ang": 1.352, "bond_order": 0.3}]}, {"point": "intermediate 1", "what": "an intermediate with the bond whole, and no new group other than water on the metal", "molecules": "AsGaH₈O₄ + 4 H₂O", "free_energy_at_25_C_kJ_per_mol": {"ωB97M-V": 16.2, "PBE0-D3(BJ)": 20.6, "r²SCAN-D4": 7.2, "LC-ωPBE-D3(BJ)": 14.3, "ωB97M-V in C-PCM": 16.9}, "energy_without_thermal_terms_by_ωB97M-V_kJ_per_mol": -41.1, "centre": "Ga2", "centre's_charge": 1.25, "centre's_neighbours": [{"atoms": "Ga2–As5", "group": "AsH₃, which leaves", "length_ang": 2.974, "bond_order": 0.32, "charge": 0.24}, {"atoms": "Ga2–O1", "group": "OH", "length_ang": 1.856, "bond_order": 0.64, "charge": -0.89, "hydrogen_bonds_accepted": 1, "angle_from_the_leaving_atom": 88}, {"atoms": "Ga2–O3", "group": "OH", "length_ang": 1.861, "bond_order": 0.65, "charge": -0.89, "hydrogen_bonds_accepted": 1, "angle_from_the_leaving_atom": 88}, {"atoms": "Ga2–O7", "group": "OH₂", "length_ang": 2.021, "bond_order": 0.39, "charge": -0.71, "hydrogen_bonds_accepted": 0, "angle_from_the_leaving_atom": 179}, {"atoms": "Ga2–O8", "group": "OH", "length_ang": 1.866, "bond_order": 0.62, "charge": -0.89, "hydrogen_bonds_accepted": 1, "angle_from_the_leaving_atom": 82}]}, {"point": "saddle 2", "what": "Between the two ends of its descents, Ga2–As5 breaks.", "unstable_mode_per_cm": "37i", "that_mode_mostly_changes": ["Ga2–As5"], "free_energy_at_25_C_kJ_per_mol": {"ωB97M-V": 21.6, "PBE0-D3(BJ)": 26.9, "r²SCAN-D4": 14.9, "LC-ωPBE-D3(BJ)": 19.0, "ωB97M-V in C-PCM": 28.5}, "energy_without_thermal_terms_by_ωB97M-V_kJ_per_mol": -34.0, "centre": "Ga2", "centre's_charge": 1.28, "centre's_neighbours": [{"atoms": "Ga2–As5", "group": "AsH₃, which leaves", "length_ang": 3.114, "bond_order": 0.25, "charge": 0.21}, {"atoms": "Ga2–O1", "group": "OH", "length_ang": 1.854, "bond_order": 0.63, "charge": -0.89, "hydrogen_bonds_accepted": 1, "angle_from_the_leaving_atom": 80}, {"atoms": "Ga2–O3", "group": "OH", "length_ang": 1.853, "bond_order": 0.65, "charge": -0.89, "hydrogen_bonds_accepted": 1, "angle_from_the_leaving_atom": 85}, {"atoms": "Ga2–O7", "group": "OH₂", "length_ang": 2.016, "bond_order": 0.4, "charge": -0.7, "hydrogen_bonds_accepted": 0, "angle_from_the_leaving_atom": 176}, {"atoms": "Ga2–O8", "group": "OH", "length_ang": 1.852, "bond_order": 0.66, "charge": -0.89, "hydrogen_bonds_accepted": 1, "angle_from_the_leaving_atom": 83}], "other_imaginary_modes_counted_as_real_per_cm": ["22i"]}, {"point": "the products' complex", "molecules": "GaH₅O₄ + AsH₃ + 4 H₂O", "free_energy_at_25_C_kJ_per_mol": {"ωB97M-V": 6.9, "PBE0-D3(BJ)": 6.7, "r²SCAN-D4": -2.4, "LC-ωPBE-D3(BJ)": 2.4, "ωB97M-V in C-PCM": 8.3}, "energy_without_thermal_terms_by_ωB97M-V_kJ_per_mol": -48.7, "centre": "Ga2", "centre's_charge": 1.37, "centre's_neighbours": [{"atoms": "Ga2–As5", "group": "AsH₃, which leaves", "length_ang": 4.414, "bond_order": 0, "charge": 0.12}, {"atoms": "Ga2–O1", "group": "OH", "length_ang": 1.848, "bond_order": 0.65, "charge": -0.89, "hydrogen_bonds_accepted": 1}, {"atoms": "Ga2–O3", "group": "OH", "length_ang": 1.838, "bond_order": 0.71, "charge": -0.94, "hydrogen_bonds_accepted": 0}, {"atoms": "Ga2–O4", "group": "OH", "length_ang": 1.852, "bond_order": 0.65, "charge": -0.88, "hydrogen_bonds_accepted": 1}, {"atoms": "Ga2–O7", "group": "OH₂", "length_ang": 1.944, "bond_order": 0.45, "charge": -0.73, "hydrogen_bonds_accepted": 0}]}], "barrier": {"at_25_C_kJ_per_mol": {"ωB97M-V": 81.2, "PBE0-D3(BJ)": 71.9, "r²SCAN-D4": 69.3, "LC-ωPBE-D3(BJ)": 66.6, "ωB97M-V in C-PCM": 95.8}, "range_over_the_methods_kJ_per_mol": 29.2, "that_range_as_percent_of_ωB97M-V's_barrier": 36, "by_ωB97M-V_it_runs": "from the reactants' complex to saddle 1", "its_parts_by_ωB97M-V_kJ_per_mol": {"energy_in_a_vacuum": 115.6, "the_continuum": -24.6, "zero_point_energy": -13.4, "thermal_enthalpy": -2.1, "minus_T_times_entropy": 5.7}, "the_same_rise_by_the_structures'_B3LYP-D4_kJ_per_mol": 74.5}, "rates": [{"celsius": 25, "barrier_by_ωB97M-V_kJ_per_mol": 81.2, "log10_of_the_rate_per_second_in_pure_water": {"ωB97M-V": -1.4, "PBE0-D3(BJ)": 0.2, "r²SCAN-D4": 0.7, "LC-ωPBE-D3(BJ)": 1.1, "ωB97M-V in C-PCM": -4.0}}, {"celsius": 80, "barrier_by_ωB97M-V_kJ_per_mol": 88.3, "log10_of_the_rate_per_second_in_pure_water": {"ωB97M-V": -0.2, "PBE0-D3(BJ)": 2.1, "r²SCAN-D4": 2.5, "LC-ωPBE-D3(BJ)": 2.3, "ωB97M-V in C-PCM": -1.4}}, {"celsius": 160, "barrier_by_ωB97M-V_kJ_per_mol": 105.7, "log10_of_the_rate_per_second_in_pure_water": {"ωB97M-V": 0.2, "PBE0-D3(BJ)": 2.6, "r²SCAN-D4": 3.3, "LC-ωPBE-D3(BJ)": 2.2, "ωB97M-V in C-PCM": -0.3}}], "net_reaction": {"about": "That bond's reaction with the neutral reagent, between separate molecules in the continuum with no explicit water, each at 1 mol/L but for water, which is pure. Against eight measured equilibria, ωB97M-V's net reactions are 28 kJ/mol (109%) too favourable for the four in which HF replaces a borate's OH, and 6 (47%) off on average for the rest.", "smiles": "O + [OH][Ga]([OH])(<-[OH2])[AsH2] >> [AsH3] + [OH][Ga]([OH])([OH])<-[OH2]", "free_energy_at_25_C_kJ_per_mol": {"ωB97M-V": -3.9, "PBE0-D3(BJ)": 5.7, "r²SCAN-D4": -3.4, "LC-ωPBE-D3(BJ)": -3.9, "CCSD(T)": -2.5, "ωB97M-V in C-PCM": -4.3}, "energy_without_thermal_terms_by_ωB97M-V_kJ_per_mol": 14.1}, "starts_in_the_search": 10489, "series": ["Ga(OH)₂(H₂O) bound to an element of group V, in which what changes is the group that leaves", "M(OH)₂(H₂O)–AsH₂, in which what changes is the element M", "Ga(OH)₂(H₂O)–AsH₂ with each etchant"], "structures_ang": {"the separate cluster": ["O 1.204 1.830 0.206", "Ga 0.105 0.478 -0.433", "O -0.895 -0.061 1.330", "O -1.271 1.436 -1.225", "As 0.986 -1.588 -1.354", "H 2.050 1.479 0.519", "H -0.441 -0.756 1.840", "H -1.039 0.674 1.952", "H -1.886 0.853 -1.692", "H 1.527 -2.030 0.004", "H -0.340 -2.316 -1.146"], "the reactants' complex": ["O -0.098 -0.233 -1.540", "Ga -0.939 -0.908 0.014", "O -2.504 0.100 0.201", "O -2.384 2.683 0.888", "As -0.867 -3.315 0.324", "O 0.241 -0.095 1.374", "O 0.978 2.233 -1.553", "O 0.344 2.498 1.104", "O 2.382 -1.301 -1.602", "O 2.655 -1.117 1.093", "H -0.611 -0.422 -2.340", "H -3.187 -0.394 0.679", "H -2.843 2.795 1.733", "H -2.480 1.714 0.663", "H -1.754 -3.569 -0.893", "H -2.054 -3.317 1.284", "H 1.174 -0.472 1.331", "H 0.316 0.916 1.310", "H 1.923 2.114 -1.731", "H 0.590 1.316 -1.590", "H -0.627 2.681 1.070", "H 0.633 2.525 0.159", "H 2.323 -2.213 -1.923", "H 1.452 -0.947 -1.653", "H 2.628 -1.266 0.111", "H 2.709 -2.001 1.486"], "saddle 1": ["O 1.551 -0.556 0.566", "Ga 0.320 -0.129 1.936", "O 0.751 1.622 2.444", "O 1.070 1.308 -1.390", "As -1.841 -0.359 0.806", "O 0.558 -1.204 3.434", "O -1.473 -1.752 -1.862", "O -0.726 0.440 -3.191", "O 0.904 -2.644 -0.990", "O 0.103 3.220 0.383", "H 2.470 -0.547 0.874", "H 0.289 1.877 3.258", "H 1.288 0.605 -0.729", "H 0.719 2.046 -0.838", "H -2.801 -1.016 1.761", "H -2.457 1.010 0.714", "H -0.044 0.783 -2.548", "H 0.135 -2.068 3.315", "H -1.216 -0.975 -2.441", "H -1.777 -1.135 -0.698", "H 1.173 -1.908 -0.372", "H -0.245 0.286 -4.018", "H -0.602 -2.166 -1.595", "H 0.848 -3.437 -0.435", "H 0.662 4.010 0.423", "H 0.342 2.689 1.194"], "intermediate 1": ["O -1.396 0.426 1.307", "Ga 0.025 -0.563 0.637", "O 0.564 -2.161 1.423", "O 0.679 2.875 -0.894", "As 1.773 0.869 2.571", "O -2.006 2.119 -0.761", "O -1.168 -1.548 -0.663", "O 1.170 0.244 -0.596", "O -1.990 0.088 -2.559", "O 0.386 -3.780 -0.747", "H -1.318 0.283 -3.230", "H 1.346 -2.047 1.982", "H 1.048 -0.155 -1.471", "H 1.029 3.142 -1.757", "H 3.214 0.433 2.753", "H 1.459 0.997 4.050", "H -1.872 1.537 0.031", "H -1.118 2.526 -0.883", "H -0.744 -2.393 -0.956", "H -1.449 -1.009 -1.464", "H 0.915 1.910 -0.804", "H -1.134 0.963 2.069", "H -2.015 0.894 -1.972", "H 2.080 2.337 2.347", "H 0.584 -3.369 0.133", "H -0.062 -4.616 -0.547"], "saddle 2": ["O -0.637 1.148 0.038", "Ga 0.639 -0.012 -0.643", "O 0.642 -1.767 -0.047", "O 2.709 3.218 -0.344", "As 1.902 0.642 2.127", "O -1.969 -2.308 0.513", "O -0.283 -0.367 -2.400", "O 2.225 0.699 -1.281", "O -2.614 -1.398 -1.936", "O -2.196 0.070 1.950", "H -1.188 1.511 -0.673", "H 1.201 -1.873 0.738", "H 2.451 3.179 0.589", "H 2.527 2.304 -0.682", "H 3.356 0.439 2.519", "H 1.336 0.068 3.416", "H -0.995 -2.205 0.354", "H -2.180 -1.534 1.086", "H -1.201 -0.797 -2.289", "H 0.220 -0.931 -3.011", "H 2.231 0.718 -2.250", "H -2.857 -2.140 -2.510", "H -2.462 -1.795 -1.032", "H 1.841 2.088 2.590", "H -1.644 0.521 1.253", "H -3.053 0.519 1.924"], "the products' complex": ["O 0.729 0.792 -1.560", "Ga -0.286 1.606 -0.248", "O -1.236 2.916 -1.120", "O 0.586 2.065 1.319", "As 2.691 -1.643 -0.003", "O -0.878 -0.439 -3.317", "O -1.585 0.338 0.445", "O -0.621 -1.451 2.080", "O 1.413 0.101 2.937", "O -2.863 -0.814 -1.522", "H 1.324 0.117 -1.181", "H -1.769 3.444 -0.507", "H 1.246 2.760 1.180", "H -1.219 -1.620 2.825", "H 3.679 -1.249 1.088", "H 3.671 -2.593 -0.680", "H -1.069 0.192 -4.027", "H -0.247 0.038 -2.706", "H -2.116 -0.124 -0.283", "H -1.233 -0.372 1.077", "H 0.154 -0.963 2.468", "H 2.049 -2.739 0.835", "H 1.177 0.855 2.327", "H 2.261 -0.235 2.608", "H -2.210 -0.676 -2.261", "H -3.650 -0.307 -1.774"]}, "run_times": ["search by a learned potential (OrbMol-v2) plus a model of solvation (26 atoms): 640 s on 32 vCPUs (AMD EPYC).", "convergence of saddles, with the descents to their ends, by B3LYP-D4 in C-PCM water, in PySCF, 2 runs (26 atoms): 624 to 778 s each on 8 vCPUs (AMD EPYC).", "relaxation of the lowest candidates by B3LYP-D4 in C-PCM water, in PySCF, 4 runs (26 atoms): 380 to 711 s each on 8 vCPUs (AMD EPYC, Intel Xeon).", "search by a learned potential (OrbMol-v2) plus a model of solvation, 5 runs (11 to 26 atoms): 94 to 890 s each on 16 vCPUs (AMD EPYC).", "vibrations by B3LYP-D4 in C-PCM water, in PySCF, 5 runs (26 atoms): 724 to 1,086 s each on 16 vCPUs (AMD EPYC, Intel Xeon).", "def2-TZVPD single points in PySCF, in four functionals in SMD water, and in ωB97M-V also in C-PCM and a vacuum, 11 runs (3 to 26 atoms): 18 to 1,251 s each on 4 vCPUs (AMD EPYC).", "relaxation of the lowest candidates by B3LYP-D4 in C-PCM water, in PySCF, 5 runs (3 to 15 atoms): 17 to 180 s each on 4 vCPUs (AMD EPYC).", "vibrations by B3LYP-D4 in C-PCM water, in PySCF, 5 runs (3 to 15 atoms): 7 to 272 s each on 4 vCPUs (AMD EPYC).", "search by a learned potential (OrbMol-v2) plus a model of solvation, 3 runs (3 to 10 atoms): 10 to 220 s each on 4 vCPUs (AMD EPYC)."]}